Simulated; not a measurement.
{"formula": "CoSb3", "space_group": "Im-3", "property": "the electronic and static permittivities, Born charges and optical vibrations at Γ", "method": {"name": "the dielectric response, starting from the crystal as relaxed in LDA", "program": "our DFT code", "as_run": ["Our DFT code calculated the response to a field and the vibrations at Γ by perturbation theory in LDA, for the relaxed crystal. The k-mesh may be coarse for the vibrations. It wasn't refined further, since a small error in their forces would change the static permittivity by under 4%."], "in_general": "Perturbation theory gives the electronic permittivity and, except in most magnets, the Born charges. Where it can't take the ground state's functional, another stands in. Harmonic vibrations give the ions' part. Against measurements, r²SCAN's electronic permittivity was typically 5% off (HSE06's 2%), at worst 31% high or 66% low, and the top frequency 3%. Across 120 crystals, r²SCAN's static permittivity was typically 4% off below 20, and 21% above. Our DFT code gives the electrons' response and force constants. A repeat uses VASP. Our own scripts take slopes where runs give only forces or Berry phases, impose symmetry and sum rules, find the modes, and apply Gonze and Lee's formulas.", "caveats": ["In our tests r²SCAN's ε∞ was 7% above measurement in GaAs, but 29% in Cu₂O, whose band edge has d states."]}, "notes": ["Our DFT code calculated the response to a field and the vibrations at Γ by perturbation theory in LDA, for the relaxed crystal. The k-mesh may be coarse for the vibrations. It wasn't refined further, since a small error in their forces would change the static permittivity by under 4%."], "caution": "Some of these results are doubtful; see the notes after them.", "values": {"electronic_permittivity": null, "static_permittivity": null, "refractive_index": null, "birefringence": null, "lowest_optical_vibration_at_Γ_in_cm⁻¹": null, "highest_vibration_at_Γ_without_the_longitudinal_shift_in_cm⁻¹": null, "highest_vibration_at_Γ_with_the_longitudinal_shift_in_cm⁻¹": null}, "structure": {"cell": {"a": 8.916}, "sites": [["Co", "8c", 0.25, 0.25, 0.25], ["Sb", "24g", 0, 0.1599, 0.3328]], "relaxed_in": "LDA", "starting_structure": "a measured one from the Crystallography Open Database"}, "notes_on_the_results": {"notes": ["This tool's values are printed only as calculated, and are too unsure to count as results. In LDA the least direct gap is only 0.29 eV, which is under the limit that we set for relying on the response to a field. The response to a field didn't converge with the k-points. Our DFT code puts the error of ε∞ at 12.", "Electronic permittivity ε∞, with the ions held: 32.66. Well below the gap and above the vibrations, the mean gives a refractive index of 5.714. In LDA, whose gaps are usually too narrow, the least direct gap is only 0.29 eV, so the index and the figures that follow from it may be too large. In our tests r²SCAN's ε∞ was 7% above measurement in GaAs, but 29% in Cu₂O, whose band edge has d states.", "Born charges in e, as means over directions: Co −6.67 (principal values −7.25, −7.25 and −5.53), Sb +2.22 (principal values +1.78, +1.93 and +2.97).", "Static permittivity, with the ions free and the cell held: 42.1. Of the 9.44 that the ions add to the mean, 3.44 comes from the vibration at 253 cm⁻¹ (kinetic energy 87% Co and 13% Sb), 2.26 from that at 123 cm⁻¹ (89% Sb and 11% Co) and 1.69 from that at 281 cm⁻¹ (85% Co and 15% Sb). The lowest vibration that adds 0.1 or more is at 80 cm⁻¹ (98% Sb), and adds 0.14. The polar vibrations' mean frequency, weighted by what each adds and taken over inverse squares, is 181 cm⁻¹.", "Optical vibrations at Γ, without the longitudinal shift, run from 80 to 281 cm⁻¹, and number 45. The lowest one's kinetic energy is 98% Sb, and the highest one's 85% Co and 15% Sb. With the field that a long polar wave brings, the highest frequency in any direction is 295 cm⁻¹."], "on_the_method": {"caveats": ["This tool's values are printed only as calculated, and are too unsure to count as results.", "In LDA, whose gaps are usually too narrow, the least direct gap is only 0.29 eV, so the index and the figures that follow from it may be too large."]}}, "run_times": {"this_calculation": ["Our DFT code, LDA DFPT Γ-point phonons, permittivity and Born charges with their ground state (16 atoms, 5×5×5 k-mesh, 10×10×10 k-mesh for the field's response in a reduced basis): 5.8 min on 16 vCPUs (AMD EPYC).", "Our DFT code, LDA DFPT permittivity and Born charges with their ground state (16 atoms, 8×8×8 k-mesh, 12×12×12 k-mesh for the field's response in a reduced basis): 2.2 min on 32 vCPUs (AMD EPYC).", "Together these used 2.7 vCPU-hours."]}}